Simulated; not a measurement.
{"formula": "KLaO2", "space_group": "R-3m", "property": "relaxed structure and formation energy", "method": {"name": "r²SCAN", "program": "dft", "known_error": "On oxides and halides in our tests, it missed measured formation enthalpies by 0.07 eV per atom and volumes by 1% on average. Its competing phases and elements may have used one too. Put on one zero, their energies agreed within 0.13 meV per atom in nine of ten, but about one magnetic run in fifty ended in another state."}, "notes": ["The hull is built from a list of measured and predicted phases of these elements, in the same method. Most of those were relaxed by a learned potential and then loosely by DFT, which in a few left the potential's cell as it was.", "The formation energy is relative to bcc K, double hcp La and O₂ molecules.", "The gap in r²SCAN is typically 20 to 30% too narrow, by our tests."], "values": {"formation_energy_eV_per_atom": -2.865, "energy_above_hull_meV_per_atom": 0, "cohesive_energy_eV_per_atom": 5.48, "band_gap_eV": 4.24, "gap_is_direct": true, "least_direct_gap_eV": 4.24, "density_g_per_cm3": 4.69, "volume_Å3_per_atom": 18.6, "magnetic_order": "none", "dimensions_of_bonding": 3, "is_polar": false, "nearest_neighbours_Å": {"La–O": 2.46, "K–O": 2.87}, "neighbours": {"K": "6 O at 2.87 Å [KO₆ octahedron, angles 81 to 99°]", "La": "6 O at 2.46 Å [LaO₆ octahedron, angles 82 to 98°]", "O": "3 La at 2.46 Å and 3 K at 2.87 Å"}, "shortest_distances_of_other_pairs_Å": {"K–K": 3.72, "La–La": 3.72, "K–La": 3.78}, "lowest_mixture_of_other_formulas": [{"formula": "K3LaO3", "space_group": "Imma", "share_of_atoms": 0.583, "formation_energy_eV_per_atom": -2.089, "structure_is_from": "Alexandria"}, {"formula": "La2O3", "space_group": "P-3m1", "share_of_atoms": 0.417, "formation_energy_eV_per_atom": -3.683, "structure_is_from": "the Materials Project"}], "energy_above_that_mixture_meV_per_atom": -112}, "measured": ["Measured at an unlisted temperature: a = 3.700 Å and c = 18.710 Å (Comptes Rendus Hebdomadaires des Seances de l'Academie des Sciences, Serie C, Sciences Chimiques 265, 801, 1967; COD 1534369). The relaxed volume is 0.6% larger. In the measured cell, the relaxed fractional coordinates put every atom within 0.17 Å of its measured place. One K atom's 6 nearest O in the measured crystal lie at a mean of 2.76 Å, and in the relaxed one the same atoms lie at a mean of 2.87 Å. One La atom's 6 nearest O in the measured crystal lie at a mean of 2.54 Å, and in the relaxed one the same atoms lie at a mean of 2.46 Å. Either the calculation or the measurement may be at fault, since published coordinates are often much less sure than the cell.", "Measured: density 4.72 g/cm³ (α-NaFeO2 type, X-ray density).", "Measured: density 4.68 g/cm³ (α-NaFeO2 type, powder, directly measured, not X-ray density).", "Measured: volume 18.49 Å³/atom (diffraction)."], "structure": {"cell": {"a": 3.717, "c": 18.651}, "sites": [["K", "3a", 0, 0, 0], ["La", "3b", 0, 0, 0.5], ["O", "6c", 0, 0, 0.2311]], "relaxed_in": "r²SCAN", "before_relaxation": {"source": "a measured one from the Crystallography Open Database", "space_group": "R-3m", "cell": {"a": 3.7, "c": 18.71}, "sites": [["K", "3a", 0, 0, 0], ["La", "3b", 0, 0, 0.5], ["O", "6c", 0, 0, 0.24]]}}, "notes_on_the_results": {"notes": ["DFT reaches this structure both by itself and after a learned potential has taken the relaxation's first steps. No distortion of lower symmetry was looked for, except any that an order of spins or orbitals brings, so the crystal may be unstable against one.", "Through its 6 O, La shares edges with 6 La. That count leaves out K.", "Another structure of this formula, one built by analogy with a form of KNdO₂, in space group P6_3/mmc, lies 9 meV per atom above the crystal.", "The relaxed crystal is itself among the listed phases, one from the Materials Project, and the Materials Project or the COD lists a sample in its space group.", "No moments survive from a start with parallel spins.", "The band gap is direct, at the zone-boundary point k = (0, 0.5, 1). Here k is in the reciprocal axes of the conventional cell."]}, "run_times": {"relaxation_and_ground_state": ["r²SCAN single point, 3 runs (4 atoms): from 2 s (500 k-points) to 5 s (108 k-points, spin-polarised) on 4 vCPUs (AMD EPYC), summing to 10 s.", "r²SCAN relaxation, 2 runs (4 atoms, 108 k-points, 5 steps): 6 s each on 4 vCPUs.", "r²SCAN single point with band energies, 2 runs (4 atoms, 108 k-points): 4 s (bands at 13 k-points) and 6 s (bands at 98 k-points) on 4 vCPUs (AMD EPYC).", "Together these used 2.1 vCPU-minutes."]}}